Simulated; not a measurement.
{"formula": "Ce2Te7O17Cl2", "space_group": "P2/c", "property": "Bader charges", "method": {"name": "r²SCAN, with Bader's analysis of the density", "program": "our DFT code", "known_error": "In our tests on over 100 crystals, our DFT code's and VASP's mean charges of an element differed by 0.01 e in the median, and by about 0.3 e at most, in perchlorates, where our DFT code's match a calculation with all the electrons."}, "notes": ["Sites are numbered by element in the order of the structure's list, and are given only where an element's atoms differ by 0.05 e or more.", "A Bader charge is not an oxidation state: in a salt it's usually smaller, and in an alloy it also counts how the atoms share the space.", "Our own script averages the atoms' charges, and gives any maximum of the density on a bond between two like atoms of a non-metal or metalloid to those atoms.", "The values leave out spin–orbit coupling.", "The remaining notes are on the crystal's structure and ground state.", "The gap in r²SCAN is typically 20 to 30% too narrow, by our tests.", "With spin–orbit coupling a gap in r²SCAN is usually too narrow, so it needn't be nearer the real one than the gap without."], "caution": "The crystal's structure or ground state is in some doubt; see the notes after the results.", "values": {"mean_charges_e": {"Ce": 2.51, "Te": 2.42, "Cl": -0.73, "O": -1.21}, "charges_of_unlike_sites_e": {"Te1": 2.45, "Te2": 2.44, "Te3": 2.44, "Te4": 2.39, "O1": -1.23, "O2": -1.21, "O3": -1.18, "O4": -1.18, "O5": -1.18, "O6": -1.22, "O7": -1.22, "O8": -1.25, "O9": -1.21}, "mean_basin_volumes_Å3": {"Ce": 15.3, "Te": 19.2, "Cl": 33.3, "O": 15.2}}, "structure": {"cell": {"a": 9.751, "b": 5.371, "c": 20.331, "beta": 111.67}, "sites": [["Ce", "4g", 0.0058, 0.1373, 0.4091], ["Te", "2e", 0, 0.4458, 0.25], ["Te", "4g", 0.2702, 0.322, 0.5815], ["Te", "4g", 0.2918, 0.3964, 0.9114], ["Te", "4g", 0.3277, 0.0097, 0.757], ["Cl", "4g", 0.471, 0.1731, 0.0822], ["O", "2f", 0.5, 0.8121, 0.25], ["O", "4g", 0.0986, 0.2116, 0.2148], ["O", "4g", 0.1188, 0.095, 0.5331], ["O", "4g", 0.1427, 0.4314, 0.0894], ["O", "4g", 0.1431, 0.165, 0.9013], ["O", "4g", 0.1607, 0.3645, 0.3499], ["O", "4g", 0.2133, 0.1222, 0.6641], ["O", "4g", 0.229, 0.4048, 0.4788], ["O", "4g", 0.2782, 0.272, 0.8034]], "relaxed_in": "r²SCAN", "starting_structure": "a measured one from the Crystallography Open Database"}, "ground_state": {"method": "r²SCAN", "program": "our DFT code", "energy_above_hull_meV_per_atom": 0, "magnetic_order": "none"}, "notes_on_the_results": {"notes": ["The remaining notes are on the crystal's structure and ground state.", "The ground state's band edges weren't searched for again with spin–orbit coupling, so its gap with that may be too wide."]}, "run_times": {"this_property": ["Our DFT code, r²SCAN single point with Bader charges (56 atoms, 40 k-points): 2.1 min on 16 vCPUs (Intel Xeon)."]}}